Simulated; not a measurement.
{"formula": "Cs2RbRhCl6", "space_group": "Fm-3m", "property": "Bader charges", "method": {"name": "r²SCAN+rVV10, with Bader's analysis of the density", "program": "our DFT code", "known_error": "In our tests on over 100 crystals, our DFT code's and VASP's mean charges of an element differed by 0.01 e in the median, and by about 0.3 e at most, in perchlorates, where our DFT code's match a calculation with all the electrons."}, "notes": ["A Bader charge is not an oxidation state: in a salt it's usually smaller, and in an alloy it also counts how the atoms share the space.", "Our own script averages the atoms' charges, and gives any maximum of the density on a bond between two like atoms of a non-metal or metalloid to those atoms.", "The remaining notes are on the crystal's structure and ground state.", "In our tests on compounds of Rh, Ir, Pd, Pt or Au with oxygen or a halogen, the gap in r²SCAN+rVV10 was typically 30 to 50% narrower than HSE06's, which may itself be too wide."], "structure": {"cell": {"a": 10.718}, "sites": [["Cs", "8c", 0.25, 0.25, 0.25], ["Rb", "4a", 0, 0, 0], ["Rh", "4b", 0.5, 0.5, 0.5], ["Cl", "24e", 0.2815, 0, 0]], "relaxed_in": "r²SCAN+rVV10", "starting_structure": "a calculated one from the Alexandria database"}, "values": {"mean_charges_e": {"Cs": 0.88, "Rb": 0.85, "Rh": 1.05, "Cl": -0.61}, "mean_basin_volumes_Å3": {"Cs": 40.2, "Rb": 24.5, "Rh": 13.0, "Cl": 31.6}}, "ground_state": {"method": "r²SCAN+rVV10", "program": "our DFT code", "energy_above_hull_meV_per_atom": 12, "magnetic_order": "none"}, "run_times": {"this_property": ["Our DFT code, r²SCAN+rVV10 single point with Bader charges (10 atoms, 5×5×5 k-mesh): 24 s on 4 vCPUs (Intel Xeon)."]}}